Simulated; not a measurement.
{"formula": "Mg2Ga2Se5", "space_group": "P-3m1", "property": "lattice thermal conductivity", "of": {"temperature_K": 600}, "method": {"name": "the phonons' Boltzmann equation with three-phonon, four-phonon and isotope scattering, and wave-like tunnelling between branches, on forces from r²SCAN+rVV10", "program": "The DFT code, phono3py 4.13 and FourPhonon 1.3, with our own scripts for the force constants", "known_error": "In our test of r²SCAN+rVV10 near 300 K on 14 crystals of layers or chains, and none of molecules, it was typically a factor of 1.4 from the measured value, and mostly too high."}, "notes": ["The crystal is taken as perfectly ordered, and any mixing of its elements on one kind of site, as in a solid solution, would usually lower the conductivity, and greatly if their masses differ widely.", "The conductivity is a mean over directions, for the perfect lattice as it is at 0 K, whether or not that survives to this temperature.", "The force constants were fitted to the forces in 100 randomly displaced supercells, with Born charges found by perturbation theory with r²SCAN.", "The strongest bonds set the cubic forces' share, which says little of a loosely held atom.", "The carriers' medians are weighted by the heat that each mode carries, and that of the free path needn't be the product of the other two. These medians follow whichever modes still carry the heat, so more scattering can raise them.", "Branches are counted from the lowest at each wavevector.", "The phonons' mesh has 867 wavevectors, and a listed mode's share of the heat is that of all its equivalent wavevectors together. The modes nearest Γ also stand for the longer waves that the mesh misses, so their shares, and those of the lowest frequencies, depend on the mesh.", "Tunnelling between branches is in the conductivity, and is left out of the shares of the heat and of the medians.", "An element's sites are numbered in the order in which the structure lists them.", "Wavevectors q are in the reciprocal axes of the conventional cell."], "caution": "Some of these results are doubtful; see the notes after them.", "values": {"conductivity_W_per_m_K": 2.5, "conductivity_by_axis_W_per_m_K": {"a": 3.5, "b": 3.5, "c": null}, "isotopically_pure_conductivity_W_per_m_K": 2.6, "conductivity_in_100_nm_grains_W_per_m_K": 2.0, "frequency_below_which_heat_is_carried_in_100_nm_grains_cm-1": {"50%": 62, "90%": 108}, "percent_of_heat_by_the_lowest_three_branches_in_100_nm_grains": 44, "lattice_thermal_diffusivity_mm2_per_s": 1.4, "isochoric_heat_capacity_MJ_per_m3_K": 1.76, "heat_carriers": {"median_free_path_nm": 14, "median_speed_km_per_s": 2.1, "median_lifetime_ps": 7.0, "percent_of_heat_capacity_that_carries_half_the_heat": 2.1}, "frequency_below_which_heat_is_carried_cm-1": {"50%": 54, "90%": 101}, "percent_of_heat_by_frequency_cm-1": {"0 to 20": 10, "20 to 40": 24, "40 to 60": 24, "60 to 80": 18, "80 to 100": 14, "100 to 120": 5, "120 to 140": 1, "over 140": 4}, "percent_of_heat_by_branch": {"1": 15, "2": 18, "3": 19, "4": 12, "5": 8, "6": 7, "7 to 27": 22}, "modes_that_carry_the_most_heat": [{"branch": 3, "at": "q = (1/17, 0, 0)", "equivalent_wavevectors": 6, "frequency_cm-1": 27, "speed_km_per_s": 4.5, "lifetime_ps": 31, "percent_of_heat": 5.8}, {"branch": 1, "at": "q = (1/17, 0, 0)", "equivalent_wavevectors": 6, "frequency_cm-1": 11, "speed_km_per_s": 2.1, "lifetime_ps": 68, "percent_of_heat": 3.1}, {"branch": 2, "at": "q = (1/17, 0, 0)", "equivalent_wavevectors": 6, "frequency_cm-1": 15, "speed_km_per_s": 2.5, "lifetime_ps": 52, "percent_of_heat": 3.1}, {"branch": 3, "at": "q = (1/17, 0, 1/3)", "equivalent_wavevectors": 6, "frequency_cm-1": 30, "speed_km_per_s": 3.5, "lifetime_ps": 23, "percent_of_heat": 3.0}, {"branch": 3, "at": "q = (0, 1/17, 1/3)", "equivalent_wavevectors": 6, "frequency_cm-1": 29, "speed_km_per_s": 3.6, "lifetime_ps": 21, "percent_of_heat": 2.9}, {"branch": 4, "at": "q = (1/17, 1/17, 1/3)", "equivalent_wavevectors": 12, "frequency_cm-1": 44, "speed_km_per_s": 2.6, "lifetime_ps": 18, "percent_of_heat": 1.7}, {"branch": 2, "at": "q = (0, 1/17, 1/3)", "equivalent_wavevectors": 6, "frequency_cm-1": 20, "speed_km_per_s": 1.8, "lifetime_ps": 44, "percent_of_heat": 1.5}, {"branch": 1, "at": "q = (0, 1/17, 1/3)", "equivalent_wavevectors": 6, "frequency_cm-1": 19, "speed_km_per_s": 2.1, "lifetime_ps": 32, "percent_of_heat": 1.5}], "heat_capacity_weighted_anharmonic_linewidth_percent_of_frequency": 4.9, "cubic_forces_at_classical_thermal_displacements_percent_of_harmonic": 28, "four_phonon_percent_of_heat_carrying_phonons_scattering": 15, "tunnelling_percent_of_conductivity": 7}, "structure": {"cell": {"a": 3.881, "c": 16.001}, "sites": [["Mg", "2d", "1/3", "2/3", 0.0995], ["Ga", "2d", "1/3", "2/3", 0.6696], ["Se", "1a", 0, 0, 0], ["Se", "2d", "1/3", "2/3", 0.3978], ["Se", "2d", "1/3", "2/3", 0.8137]], "relaxed_in": "r²SCAN+rVV10", "starting_structure": "a calculated one, made by putting other elements into a structure from the Materials Project or the Crystallography Open Database and relaxing it with the learned potential PET-OMat"}, "ground_state": {"method": "r²SCAN+rVV10", "program": "dft", "energy_above_hull_meV_per_atom": 8, "magnetic_order": "none"}, "notes_on_the_results": {"notes": ["The lowest value by direction isn't settled, since much of it is tunnelling between modes, which this method overestimates across weakly bound layers or chains. So only the highest counts as a value.", "The conductivity would be 19% higher without four-phonon scattering, and 4% lower in the relaxation-time approximation.", "Our own correction for the longest sound waves, which phono3py's mesh samples poorly, gives 9% of the conductivity.", "The grains' walls are taken to scatter every phonon. The conductivity in grains includes 0.18 W/(m K) of tunnelling, which was calculated again with the walls' scattering added to the modes' widths.", "Tunnelling isn't calculated again for the mean values without four-phonon scattering and with one isotope of each element, but is held at 0.18 W/(m K).", "By the fitted force constants, the lowest optical mode at Γ is 33 cm⁻¹, moving the atoms mostly perpendicular to c, with 54% of its kinetic energy on Se (48% on Se2) and 45% on Ga; and the lowest mode of the waves that double the cell, at A, is 14 cm⁻¹, moving the atoms mostly perpendicular to c, with 70% of its kinetic energy on Se (32% on Se3 and 22% on Se2), 19% on Ga and 10% on Mg. Under 40 cm⁻¹ the fit can be off by tens of cm⁻¹, and can hide a weak instability. A mode can be low because its atoms are heavy, so these shares needn't show which atom is held most loosely.", "At 600 K its phonons are strongly damped. Heat then also shifts their frequencies, which is left out, and can change the value by a third or more.", "A separate calculation of its harmonic spectrum, by frozen waves, found no imaginary mode at its own wavevectors.", "The remaining notes are on the crystal's structure and ground state.", "At its size, the gap in r²SCAN+rVV10 is typically 20 to 40% too narrow, by our tests, and can be under half the real one."]}, "run_times": {"this_property": ["Drawing of randomly displaced supercells: 1 s on 4 vCPUs (AMD EPYC).", "r²SCAN+rVV10 single point, 86 runs: from 7 s (45 atoms, 5 k-points) to 59 s (45 atoms, 24 k-points) on 16 vCPUs, summing to 18 min.", "r²SCAN+rVV10 single point, 18 runs (27 atoms): from 19 s to 25 s (both of those: 9 k-points) on 4 vCPUs (AMD EPYC), summing to 6.6 min.", "r²SCAN DFPT permittivity and Born charges with their ground state (9 atoms, 144 k-points, 432-point k-mesh for the density and further k-points of its own for the field's response): 2.8 min on 4 vCPUs (Intel Xeon Platinum 8488C).", "phono3py and FourPhonon, phonon Boltzmann transport with three-phonon scattering and randomly sampled four-phonon processes, after a fit of force constants to given forces (9 atoms, 867 three-phonon q-points): 2.9 min on 16 vCPUs (AMD EPYC).", "Together these used 6.2 vCPU-hours."]}}